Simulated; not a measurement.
{"formula": "C12H15N7O2", "space_group": "P2_1/m", "property": "orbital make-up of the electronic states", "method": {"name": "r²SCAN+rVV10, with Löwdin's projections of the states", "program": "our DFT code", "known_error": "In our tests on 61 crystals, our DFT code and VASP agreed within 0.05 eV on a centre and 1 point on a share nine times in ten, but another choice of orbitals often changes a share by 10 to 60% of itself, and typically moves a centre by 0.1 eV, or by 0.3 for an early metal's d and 0.7 for a metal's p."}, "notes": ["Our DFT code projects the states on free atoms' orbitals, made orthogonal by Löwdin's method, and our own script averages over energy, so counts and shares are approximate.", "A shell's centre is the mean energy of the middle 80% of its filled states, over all its element's atoms, and its marks are the means around their 10% and 90% points. Its count includes its share of the bonds, so a formally empty shell has one too.", "What a shell has below the lowest energy that is counted, as in the 2s bands of N, O and F, is left out, so its count can be short.", "Energies are from the valence-band top, and states are counted down to −12 eV. A shell may have gaps between its marks, so its centre is a mean and needn't be a level. Weight in a distant band can pull a mark far out, and the centre too.", "The shares of the highest filled and the lowest empty state are means over any states that are degenerate with them. Those within 0.3 eV can differ, since a flatter band nearby can outweigh that state.", "The rest of the states lies in shells that aren't named, such as most elements' outer s, or in no orbital, as between the atoms.", "The remaining notes are on the crystal's structure and ground state.", "In a crystal of molecules, the gap in r²SCAN+rVV10 was typically 35 to 45% narrower than by G₀W₀ in our tests."], "structure": {"cell": {"a": 8.183, "b": 6.152, "c": 12.75, "beta": 106.52}, "sites": [["C", "2e", 0.0231, 0.25, 0.3505], ["C", "2e", 0.0778, 0.25, 0.8432], ["C", "2e", 0.113, 0.25, 0.461], ["C", "2e", 0.2524, 0.25, 0.0289], ["C", "2e", 0.2866, 0.25, 0.3579], ["C", "2e", 0.391, 0.25, 0.8845], ["C", "2e", 0.4255, 0.25, 0.5616], ["C", "2e", 0.7565, 0.25, 0.7933], ["C", "2e", 0.8435, 0.25, 0.3248], ["C", "2e", 0.878, 0.25, 0.511], ["C", "2e", 0.9303, 0.25, 0.8718], ["C", "2e", 0.9411, 0.25, 0.9863], ["H", "2e", 0.0798, 0.25, 0.7583], ["H", "2e", 0.114, 0.25, 0.1406], ["H", "2e", 0.3544, 0.25, 0.7955], ["H", "2e", 0.4066, 0.25, 0.3378], ["H", "2e", 0.5415, 0.25, 0.5358], ["H", "2e", 0.6145, 0.25, 0.2067], ["H", "2e", 0.7635, 0.25, 0.7094], ["H", "2e", 0.7906, 0.25, 0.1567], ["H", "2e", 0.8147, 0.25, 0.5753], ["H", "4f", 0.3151, 0.6068, 0.1943], ["H", "4f", 0.4209, 0.1049, 0.61], ["H", "4f", 0.4664, 0.1058, 0.9156], ["O", "2e", 0.3924, 0.25, 0.0979], ["O", "2e", 0.8153, 0.25, 0.022], ["N", "2e", 0.0474, 0.25, 0.5458], ["N", "2e", 0.1034, 0.25, 0.0572], ["N", "2e", 0.1342, 0.25, 0.287], ["N", "2e", 0.2349, 0.25, 0.9183], ["N", "2e", 0.2819, 0.25, 0.4642], ["N", "2e", 0.7427, 0.25, 0.2226], ["N", "2e", 0.7738, 0.25, 0.4092]], "relaxed_in": "r²SCAN+rVV10", "starting_structure": "a measured one from the Crystallography Open Database"}, "values": {"filled_shells": {"C 2p": {"electrons_per_atom": 2.5, "centre_eV": -5.82, "lower_mark_eV": -9.5, "upper_mark_eV": -2.1}, "H 1s": {"electrons_per_atom": 0.6, "centre_eV": -6.08, "lower_mark_eV": -9.4, "upper_mark_eV": -3.6}, "O 2p": {"electrons_per_atom": 4.7, "centre_eV": -3.46, "lower_mark_eV": -7.0, "upper_mark_eV": -1.2}, "N 2p": {"electrons_per_atom": 3.4, "centre_eV": -4.88, "lower_mark_eV": -9.5, "upper_mark_eV": -1.1}}, "shares_within_0.3_eV_of_the_valence_band_top_percent": {"N 2p": 50, "C 2p": 44, "O 2p": 3, "H 1s": 1, "the rest": 1}, "shares_within_0.3_eV_of_the_conduction_band_bottom_percent": {"C 2p": 63, "N 2p": 22, "O 2p": 7, "H 1s": 1, "the rest": 6}, "shares_of_the_highest_filled_state_percent": {"N 2p": 51, "C 2p": 47, "the rest": 1}, "shares_of_the_lowest_empty_state_percent": {"C 2p": 66, "N 2p": 15, "O 2p": 11, "H 1s": 2, "the rest": 6}}, "ground_state": {"method": "r²SCAN+rVV10", "program": "our DFT code", "energy_above_hull_meV_per_atom": 138, "magnetic_order": "none"}, "run_times": {"this_property": ["Our DFT code, r²SCAN+rVV10 single point with density of states (72 atoms, 48 k-points, 315-point k-mesh for the density of states): 3.2 min on 16 vCPUs (Intel Xeon)."]}}